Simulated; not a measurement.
{"formula": "Ni3Sn", "space_group": "Pm-3m", "property": "surface energy and work function", "of": {"face": "(1 1 1)", "termination": "Ni3Sn, with Ni3Sn at 2.13 Å beneath it as cut"}, "method": {"name": "r²SCAN on a slab", "program": "dft", "known_error": "In our r²SCAN tests, work functions were 0.2 eV too low on average and up to 0.7 (37 faces of 16 crystals), and five elements' mean surface energies within 21% of measurement; compounds' are untested."}, "notes": ["The slab has no spin, so any moment that Ni would take up at the face is left out.", "The surface stress is rough: in our test on one face of a metal, it went from 0.8 to 1.9 N/m with the mesh and the thickness.", "The cut breaks 25.5 Ni–Ni (2.61 Å) and 25.5 Ni–Sn (2.61 Å) bonds per nm², for the two new faces together.", "The slab is bare and stoichiometric. A learned potential (PET-OMat) chose its cut and starting positions, from which r²SCAN relaxed it. A reconstruction may have been missed, and no other thickness was tried.", "The values leave out spin–orbit coupling."], "structure": {"cell": {"a": 3.688}, "sites": [["Ni", "3c", 0, 0.5, 0.5], ["Sn", "1a", 0, 0, 0]], "relaxed_in": "r²SCAN", "starting_structure": "a measured one from the Crystallography Open Database", "slab": {"atoms": 28, "thickness_A": 14.9, "surface_cell": {"a": 5.22, "b": 5.22, "gamma": 60.0}}}, "values": {"surface_energy_J_per_m2": 1.57, "work_function_eV": 4.74, "tensile_surface_stress_averaged_over_directions_N_per_m": 3.1, "outer_atoms_move_out_from_slab_middle_A": {"Sn": 0.22, "Ni": -0.11}}, "ground_state": {"method": "r²SCAN", "program": "dft", "energy_above_hull_meV_per_atom": 6, "magnetic_order": "none"}, "run_times": {"this_property": ["The learned potential PET-OMat, first guess at the structure, which DFT may not use (4 atoms): 8 s on 4 vCPUs (AMD EPYC).", "The learned potential PET-OMat, screening and relaxations of candidate slabs, 3 runs (at most 112 atoms): from 28 s (1 face) to 95 s (8 faces) on 16 vCPUs (AMD EPYC), summing to 2.6 min.", "r²SCAN relaxation in a fixed cell, 5 runs (cell with vacuum): from 56 s (16 atoms, 100 k-points, 3 steps) to 3.3 min (48 atoms, 35 k-points, 4 steps) on 16 vCPUs (AMD EPYC), summing to 9.8 min.", "r²SCAN single point, 4 runs (cell with vacuum): from 41 s (28 atoms, 121 k-points) to 6.4 min (48 atoms, 88 k-points) on 16 vCPUs (AMD EPYC), summing to 11 min.", "r²SCAN single point, 5 runs: from 10 s (4 atoms, 4,050 k-points) to 83 s (8 atoms, 2,200 k-points) on 4 vCPUs (AMD EPYC), summing to 3.5 min.", "Together these used 6.6 vCPU-hours.", "These runs were for 5 cuts of its faces together."]}}